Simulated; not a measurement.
{"formula": "Mg8In3Ga2", "space_group": "Cmmm", "property": "plasma frequency and Fermi velocity", "method": {"name": "r²SCAN", "program": "The DFT code and BoltzTraP2 26.3.1", "known_error": "In our tests on 28 metals, its plasma frequencies missed the measured ones by 13% in the median and were mostly too high, most of all in the magnets Fe and FeSn, at 1.7 and 2.6 times the measured."}, "notes": ["BoltzTraP2 interpolated the bands from 325 irreducible k-points. The sums over the Fermi surface are at 300 K, without spin–orbit coupling. The plasma frequency is Drude's, unscreened. All electrons are taken to have one mean free path λ, which isn't calculated. Correlations that make electrons heavier are left out."], "structure": {"cell": {"a": 9.274, "b": 14.236, "c": 4.58}, "sites": [["Mg", "4i", 0, 0.1269, 0], ["Mg", "4i", 0, 0.3467, 0], ["Mg", "8q", 0.2505, 0.1419, 0.5], ["In", "2c", 0.5, 0, 0.5], ["In", "4g", 0.2568, 0, 0], ["Ga", "4j", 0, 0.241, 0.5]], "relaxed_in": "r²SCAN", "starting_structure": "a calculated one from the Alexandria database"}, "values": {"plasma_frequency_eV": 3.82, "rms_fermi_velocity_1e5_m_per_s": 6.87, "resistivity_times_mean_free_path_1e-16_ohm_m2": 24.7, "lowest_plasma_frequency_eV": 3.57, "highest_plasma_frequency_eV": 4.01, "resistivity_times_mean_free_path_along_best_axis_1e-16_ohm_m2": 21.0, "resistivity_times_mean_free_path_along_worst_axis_1e-16_ohm_m2": 27.3}, "ground_state": {"method": "r²SCAN", "program": "dft", "energy_above_hull_meV_per_atom": 43, "magnetic_order": "none"}, "notes_on_the_results": {"notes": ["The plasma frequency is 4.01 eV along c, 3.85 along a and 3.57 along b, with a root mean square of 3.82. On their own k-mesh, these sums have 0.27 states per eV and atom at the Fermi level.", "The resistivity times λ is 21.0 × 10⁻¹⁶ Ω m² along c, 26.9 along b and 27.3 along a, with a harmonic mean of 24.7."]}, "run_times": {"this_property": ["r²SCAN single point with band energies, 5 runs (13 atoms, 144 k-points): from 10 s (bands at 54 k-points) to 24 s (bands at 320 k-points) on 16 vCPUs (AMD EPYC), summing to 84 s.", "BoltzTraP2, band interpolation and Boltzmann transport, 3 runs (13 atoms): from 6 s (10 bands, 54 irreducible k-points) to 8 s (10 bands, 325 irreducible k-points) on 4 vCPUs (AMD EPYC), summing to 20 s.", "Together these used 24 vCPU-minutes."]}}